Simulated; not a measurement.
{"formula": "YAlGeO5", "space_group": "Pbam", "property": "lattice thermal conductivity", "of": {"temperature_K": 600}, "method": {"name": "the phonons' Boltzmann equation with three-phonon, four-phonon and isotope scattering, and wave-like tunnelling between branches, on forces from r²SCAN", "program": "The DFT code, phono3py 4.13 and FourPhonon 1.3, with our own scripts for the force constants", "known_error": "In our test of r²SCAN near 300 K on 44 crystals that are bonded in three dimensions, it lay typically 13% above single crystals' measured values and 50% above polycrystals', and one in ten was off by a factor of 2."}, "notes": ["The crystal is taken as perfectly ordered, and any mixing of its elements on one kind of site, as in a solid solution, would usually lower the conductivity, and greatly if their masses differ widely.", "The conductivity is a mean over directions, for the perfect lattice as it is at 0 K, whether or not that survives to this temperature.", "The force constants were fitted to the forces in 46 randomly displaced supercells, with Born charges found by perturbation theory with r²SCAN.", "The strongest bonds set the cubic forces' share, which says little of a loosely held atom.", "The carriers' medians are weighted by the heat that each mode carries, and that of the free path needn't be the product of the other two. These medians follow whichever modes still carry the heat, so more scattering can raise them.", "Branches are counted from the lowest at each wavevector.", "The phonons' mesh has 175 wavevectors, and a listed mode's share of the heat is that of all its equivalent wavevectors together. The modes nearest Γ also stand for the longer waves that the mesh misses, so their shares, and those of the lowest frequencies, depend on the mesh.", "Tunnelling between branches is in the conductivity, and is left out of the shares of the heat and of the medians.", "The grains' walls are taken to scatter every phonon. The values by axis within one grain have the bulk crystal's tunnelling.", "An element's sites are numbered in the order in which the structure lists them.", "Wavevectors q are in the reciprocal axes of the conventional cell.", "The remaining notes are on the crystal's structure and ground state.", "The gap in r²SCAN is typically 20 to 30% too narrow, by our tests."], "structure": {"cell": {"a": 7.242, "b": 8.335, "c": 5.611}, "sites": [["Y", "4g", 0.1427, 0.3261, 0], ["Al", "4e", 0, 0, 0.2497], ["Ge", "4h", 0.1194, 0.6441, 0.5], ["O", "4f", 0, 0.5, 0.2861], ["O", "4g", 0.1614, 0.0534, 0], ["O", "4h", 0.1542, 0.0693, 0.5], ["O", "8i", 0.1058, 0.7875, 0.2545]], "relaxed_in": "r²SCAN", "starting_structure": "a calculated one from the Materials Project"}, "values": {"conductivity_W_per_m_K": 5.5, "conductivity_by_axis_W_per_m_K": {"a": 4.6, "b": 5.6, "c": 6.3}, "isotopically_pure_conductivity_W_per_m_K": 5.5, "conductivity_in_100_nm_grains_W_per_m_K": 4.3, "conductivity_by_axis_within_one_100_nm_grain_W_per_m_K": {"a": 3.5, "b": 4.5, "c": 5.0}, "frequency_below_which_heat_is_carried_in_100_nm_grains_cm-1": {"50%": 99, "90%": 397}, "percent_of_heat_by_the_lowest_three_branches_in_100_nm_grains": 61, "lattice_thermal_diffusivity_mm2_per_s": 1.6, "isochoric_heat_capacity_MJ_per_m3_K": 3.54, "heat_carriers": {"median_free_path_nm": 21, "median_speed_km_per_s": 4.0, "median_lifetime_ps": 4.8, "percent_of_heat_capacity_that_carries_half_the_heat": 0.54}, "frequency_below_which_heat_is_carried_cm-1": {"50%": 87, "90%": 311}, "percent_of_heat_by_frequency_cm-1": {"0 to 50": 13, "50 to 100": 49, "100 to 150": 16, "150 to 200": 5, "200 to 250": 3, "250 to 300": 4, "300 to 350": 2, "350 to 400": 2, "400 to 450": 2, "450 to 500": 2, "over 500": 4}, "percent_of_heat_by_branch": {"1": 21, "2": 26, "3": 23, "4": 3, "5": 2, "6": 1, "7 to 96": 24}, "modes_that_carry_the_most_heat": [{"branch": 3, "at": "q = (0, 0, 1/7)", "equivalent_wavevectors": 2, "frequency_cm-1": 71, "speed_km_per_s": 8.1, "lifetime_ps": 13, "percent_of_heat": 4.6}, {"branch": 2, "at": "q = (1/5, 0, 1/7)", "equivalent_wavevectors": 4, "frequency_cm-1": 54, "speed_km_per_s": 4.0, "lifetime_ps": 23, "percent_of_heat": 3.7}, {"branch": 3, "at": "q = (1/5, 0, 0)", "equivalent_wavevectors": 2, "frequency_cm-1": 66, "speed_km_per_s": 7.0, "lifetime_ps": 11, "percent_of_heat": 3.4}, {"branch": 2, "at": "q = (0, 1/5, 0)", "equivalent_wavevectors": 2, "frequency_cm-1": 38, "speed_km_per_s": 4.6, "lifetime_ps": 28, "percent_of_heat": 3.1}, {"branch": 3, "at": "q = (0, 1/5, 0)", "equivalent_wavevectors": 2, "frequency_cm-1": 67, "speed_km_per_s": 8.1, "lifetime_ps": 8.8, "percent_of_heat": 3.0}, {"branch": 3, "at": "q = (0, 1/5, 1/7)", "equivalent_wavevectors": 4, "frequency_cm-1": 91, "speed_km_per_s": 7.3, "lifetime_ps": 5.4, "percent_of_heat": 2.7}, {"branch": 3, "at": "q = (1/5, 1/5, 0)", "equivalent_wavevectors": 4, "frequency_cm-1": 95, "speed_km_per_s": 7.0, "lifetime_ps": 5.4, "percent_of_heat": 2.6}, {"branch": 2, "at": "q = (1/5, 0, 0)", "equivalent_wavevectors": 2, "frequency_cm-1": 42, "speed_km_per_s": 4.5, "lifetime_ps": 20, "percent_of_heat": 2.6}], "heat_capacity_weighted_anharmonic_linewidth_percent_of_frequency": 2.8, "cubic_forces_at_classical_thermal_displacements_percent_of_harmonic": 18, "four_phonon_percent_of_heat_carrying_phonons_scattering": 6, "tunnelling_percent_of_conductivity": 17}, "ground_state": {"method": "r²SCAN", "program": "dft", "energy_above_hull_meV_per_atom": 0, "magnetic_order": "none"}, "notes_on_the_results": {"notes": ["The conductivity would be 5% higher without four-phonon scattering, and unchanged in the relaxation-time approximation.", "Our own correction for the longest sound waves, which phono3py's mesh samples poorly, gives 15% of the conductivity.", "Tunnelling isn't calculated again for the mean values without four-phonon scattering, with one isotope of each element and in grains, but is held at 0.95 W/(m K).", "By the fitted force constants, the lowest optical mode at Γ is 127 cm⁻¹, moving the atoms mostly along c, with 63% of its kinetic energy on Y, 22% on Ge and 12% on O; and the lowest mode of the waves that double the cell, at q = (0, 1/2, 0), is 81 cm⁻¹, moving the atoms mostly along c, with 38% of its kinetic energy on Y, 28% on Ge and 26% on O (11% on O4).", "A separate calculation of its harmonic spectrum, by frozen waves, found no imaginary mode at its own wavevectors."]}, "run_times": {"this_property": ["Drawing of randomly displaced supercells: 3 s on 4 vCPUs (Intel Xeon).", "r²SCAN single point, 50 runs: from 12 s (96 atoms, 4 k-points) to 48 s (160 atoms, 2×2×2 k-mesh) on 16 vCPUs (AMD EPYC), summing to 18 min.", "r²SCAN DFPT permittivity and Born charges with their ground state (32 atoms, 24 k-points, further k-points of its own for the field's response): 18 s on 16 vCPUs (AMD EPYC).", "phono3py and FourPhonon, phonon Boltzmann transport with three-phonon scattering and randomly sampled four-phonon processes, after a fit of force constants to given forces (32 atoms, 175 three-phonon q-points): 7.7 min on 16 vCPUs (Intel Xeon).", "Together these used 6.9 vCPU-hours."]}}